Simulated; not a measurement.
{"formula": "VCoIrZn", "space_group": "F-43m", "property": "magnetocrystalline anisotropy and orbital moments", "method": {"name": "r²SCAN with spin–orbit coupling, in the projected form, by second variation, summed by tetrahedra", "program": "dft", "known_error": "On 20 ferromagnetic metals in our tests, given their measured structures and orders, it had the measured easy direction for 16 and the anisotropy constant within a factor of two for 10, but another order can reverse its sign. r²SCAN has no unique form for spins that can tilt. On 60 random magnets with small cells, in the DFT code but with smearing, older PAW data and coarser k-meshes, the spin–orbit part in its multicollinear form, which we trust less, differed from the projected form's by a median of 21%, and had the other sign for 6. In the projected form, second variation came within 10% of self-consistent runs for 56 of the 58 of those that had both."}, "notes": ["The anisotropy is for 0 K, and includes the dipolar energy. We haven't tested the orbital moments against measurements.", "The remaining notes are on the crystal's structure and ground state.", "r²SCAN can give a metal moments that are too large, or that the real one lacks, and can choose the wrong order."], "caution": "Some of these results are doubtful; see the notes after them.", "values": {"anisotropy_constant_MJ_per_m3": -0.42, "anisotropy_energy_meV_per_magnetic_atom": -0.14, "easy_plane_at_right_angles_to": "c", "direction_is_clear_of_the_k_point_error": true, "orbital_moments_μB": {"spins along c": {"Co": 0.043, "Ir": 0.028}, "spins along a": {"Co": 0.035, "Ir": 0.013}}}, "structure": {"cell": {"a": 5.898}, "sites": [["V", "4a", 0, 0, 0], ["Co", "4c", 0.25, 0.25, 0.25], ["Ir", "4d", 0.75, 0.75, 0.75], ["Zn", "4b", 0.5, 0.5, 0.5]], "relaxed_in": "r²SCAN", "starting_structure": "a calculated one from the Alexandria database"}, "ground_state": {"method": "r²SCAN", "program": "dft", "energy_above_hull_meV_per_atom": 0, "magnetic_order": "antiferromagnetic"}, "notes_on_the_results": {"notes": ["In the calculated order, spins are opposed in 2/3 of the Co–Co pairs at 4.17 Å and in none at 5.90 Å. The real crystal's pattern can be another.", "Spin–orbit coupling is added to the collinear state by second variation. In r²SCAN the spin moments within atomic spheres are Co ±1.60, Ir ±0.09 μB.", "The spins lie in the plane at right angles to c. Along c they cost 0.135 meV per magnetic atom more, so K = −0.42 MJ/m³, to within about 0.07 from the k-points and how they are summed. The order has less symmetry than the crystal, and this is for the domain whose spins are reversed by the shortest step along [011] and kept by that along [110].", "In meV per magnetic atom, the energy along a less that along c is made of −0.156 from spin–orbit coupling in second variation with smearing, +0.030 from removing the smearing and −0.010 from the dipolar fields between the atoms (without a sample's shape). Half the change in each element's spin–orbit energy is V −0.106, Co +0.267, Ir −0.347, Zn +0.008. That splits what two elements cause together equally between them, and would add up to the first part if second order were exact.", "Orbital moments are means over a site's atoms, projected on orthogonalised (Löwdin) atomic orbitals, in second variation, and positive where parallel to the atom's spin.", "The elements' parts nearly cancel, so second variation may be far off a self-consistent result.", "The dipolar part is summed over the spin density of the run without spin–orbit coupling. It leaves out each atom's field on itself, taking an atom to be all the points that lie nearest to it. With touching spheres as the atoms, it would be −0.009 meV per magnetic atom, in place of −0.010.", "In its projected form, r²SCAN sees the spin density only along the direction that is being tested, so a tilt of the spins away from that direction has no exchange field.", "The finest k-mesh has 4,536 points. The directions' energies are summed on it by tetrahedra, which have no smearing but converge more slowly with the k-mesh. The density, the spin and orbital moments and the elements' shares have a Gaussian smearing of 0.1 eV. The PAW data and the cutoff, of 627 eV, are the defaults of the DFT code.", "The remaining notes are on the crystal's structure and ground state.", "In its magnetic order, a distortion strains the crystal by up to 0.4%, which is averaged out in the structure that is given."]}, "run_times": {"this_property": ["r²SCAN single point (8 atoms, 567 k-points, spin-polarised): 36 s on 4 vCPUs (Intel Xeon).", "NumPy and SciPy, dipolar sum over the spin density: 4 s on 4 vCPUs (Intel Xeon).", "r²SCAN single point with force-theorem magnetic anisotropy, continued from the converged state (8 atoms, 567 k-points, 4,536-point k-mesh for the non-self-consistent bands, spin-polarised): 6.6 min on 4 vCPUs (Intel Xeon).", "Together these used 29 vCPU-minutes."]}}